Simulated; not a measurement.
{"material": "Cr₃Si on GaP(001)", "family": "semiconductors under one contact", "design": {"semiconductor": "GaP", "face": "(001)", "contact": "Cr3Si"}, "name": "Cr₃Si on GaP(001)", "semiconductor": "GaP", "semiconductor_face": "(001)", "contact": "Cr3Si", "contact_structure": "A15", "contact_space_group": "Pm-3n", "spin": "none, so any magnetic order is left out", "terminating_element": null, "segregated_element": null, "method": "Periodic cells of alternating semiconductor and contact, each with two interfaces and its own orientation of the contact, which takes the strain. The learned potential PET-MAD chose each cell's endings and arrangement. Our DFT code then relaxed all but the semiconductor's middle in r²SCAN (PAW, 480 eV). A barrier joins r²SCAN's Fermi level to the bulk's HSE06 band edges through the electrostatic potential in that middle, with spin–orbit coupling in the valence edge. It and the interface energy are means of the cell's two interfaces. The interface energy is against the bulk semiconductor and the strained contact, whose strain energy is the learned potential's, at the chemical potentials given, which are in the middle of any range that is left free, and against the pure element for any added atoms. That with no reservoir has each cell at the potentials that favour it least, of those that the two crystals allow. A relaxation has settled once its forces are under 0.12 eV/Å and the next step promises under 0.03 eV, or once they are under 0.35 eV/Å and two steps have gained under 0.03 eV.", "check_against_measurements": {"summary": "The calculated electron barriers were compared with 84 published values, for cleanly laid metals and a few silicides on 16 semiconductors, and their difference between two semiconductors under one contact was 0.42 eV off (root mean square), or 0.38 eV without two partly finished cases. Diamond, SiC, GaN and ZnO were then set aside, as their barriers had been 0.6 to 1.2 eV off in separate checks of changing the contact, and on the other eleven it was 0.30 eV off, against 0.58 eV for predicting none, with barriers that were 0.16 eV too low on average, and nearly 0.4 eV on ZnS, ZnTe and CdTe. The difference between two contacts on one III–V crystal was worse than predicting none, and so was that between two nitrides or other such compounds on Si or Ge. On Ge, counting a later comparison, six of the seven contacts that were calculated under 0.35 eV measure 0.49 to 0.60. The ordered alloys, InAs, GaSb, AlSb, AlP, BP, BAs, BeTe, CdSe, the polar faces of CdS, compound contacts on any of these but Si and Ge, hole barriers, interface energies and the effect of changing the face are unchecked.", "properties": {"electron barrier": {"bar": "missed, with an error in a change of 0.42 eV, against a bar of 0.40 and 1.50 for predicting no change, once two partly finished cases are counted", "least_change_taken_as_resolved": "0.45 eV"}}, "failed": {"a barrier's change between two contacts on one III–V crystal": "an error in a change of 0.22 eV, against a bar of 0.40 and 0.17 for predicting no change", "a barrier's change between two nitrides or other such compounds on Si or Ge": "an error in a change of 0.36 eV, against a bar of 0.40 and 0.26 for predicting no change"}}, "notes": ["with one cell, the barrier is that of the arrangement found, and another search could give a different one", "every interface is clean and at 0 K; the search lets the outer 3 to 4 Å of each crystal mix, which for a reactive metal can take up most or all of the contact, as that may be only 11 Å thick", "the search is short and can miss the lowest arrangement, and the barriers have no image lowering or band bending", "the k-mesh is shifted to leave out the zone's centre, so states at a band's very edge aren't sampled; a negative barrier means that the Fermi level lies in the band, and its size is rough", "VASP supplied the band edges' small steps from the k-mesh to the true extrema, and the spin–orbit shift"], "caution": "Some of these results are doubtful; see the notes after them.", "electron_barrier_eV": 1.17, "hole_barrier_eV": 1.06, "hse06_band_gap_eV": 2.23, "interface_energy_J_per_m2": 1.3, "interface_energy_with_no_reservoir_J_per_m2": 1.97, "values_are": "means over the cells", "cells_without_a_result": 0, "barrier_standard_error_eV": 0.14, "barrier_standard_error_is": "from the 0.14 eV by which such a contact's cells usually scatter", "chemical_potentials_against_the_elements_eV": {"Ga": -0.53, "P": -0.53, "Cr": -0.23, "Si": -0.7}, "cells": [{"contact_face": "(110)", "contact_strains_percent": [5.4, -0.7], "area_angstrom2": 89.1, "formula": "Cr90Ga48P54Si24", "electron_barrier_eV": 1.17, "hole_barrier_eV": 1.06, "interface_energy_J_per_m2": 1.3, "rough_electron_barriers_at_the_semiconductors_upper_and_lower_faces_from_the_field_in_its_middle_eV": [1.08, 1.26], "k_mesh": [4, 2, 1], "largest_force_eV_per_angstrom": 0.178, "relaxation_settled": false, "thickest_mixed_layer_angstrom": 0.0, "contact_atoms": 114, "contact_atoms_over_3.6_angstrom_from_the_semiconductors": 78, "structure_from_the_learned_potential": {"lattice_angstrom": [[7.707, 0.0, 0.0], [0.0, 11.561, 0.0], [-0.638, -5.228, 37.936]], "species": ["Cr", "Cr", "Cr", "Cr", "Cr", "Cr", "Si", "Si", "Si", "Si", "Si", "Si", "Cr", "Cr", "Cr", "Cr", "Cr", "Cr", "Cr", "Cr", "Cr", "Cr", "Cr", "Cr", "Cr", "Cr", "Cr", "Cr", "Cr", "Cr", "P", "P", "P", "P", "P", "P", "Ga", "Ga", "Ga", "Ga", "Ga", "Ga", "P", "P", "P", "P", "P", "P", "Ga", "Ga", "Ga", "Ga", "Ga", "Ga", "P", "P", "P", "P", "P", "P", "Ga", "Ga", "Ga", "Ga", "Ga", "Ga", "P", "P", "P", "P", "P", "P", "Ga", "Ga", "Ga", "Ga", "Ga", "Ga", "P", "P", "P", "P", "P", "P", "Ga", "Ga", "Ga", "Ga", "Ga", "Ga", "P", "P", "P", "P", "P", "P", "Ga", "Ga", "Ga", "Ga", "Ga", "Ga", "P", "P", "P", "P", "P", "P", "Ga", "Ga", "Ga", "Ga", "Ga", "Ga", "P", "P", "P", "P", "P", "P", "Ga", "Ga", "Ga", "Ga", "Ga", "Ga", "P", "P", "P", "P", "P", "P", "Cr", "Cr", "Cr", "Cr", "Cr", "Cr", "Cr", "Cr", "Cr", "Cr", "Cr", "Cr", "Cr", "Cr", "Cr", "Cr", "Cr", "Cr", "Si", "Si", "Si", "Si", "Si", "Si", "Cr", "Cr", "Cr", "Cr", "Cr", "Cr", "Cr", "Cr", "Cr", "Cr", "Cr", "Cr", "Cr", "Cr", "Cr", "Cr", "Cr", "Cr", "Si", "Si", "Si", "Si", "Si", "Si", "Cr", "Cr", "Cr", "Cr", "Cr", "Cr", "Cr", "Cr", "Cr", "Cr", "Cr", "Cr", "Cr", "Cr", "Cr", "Cr", "Cr", "Cr", "Si", "Si", "Si", "Si", "Si", "Si", "Cr", "Cr", "Cr", "Cr", "Cr", "Cr", "Cr", "Cr", "Cr", "Cr", "Cr", "Cr"], "cartesian_positions_angstrom": [[1.263, 0.904, -14.46], [6.438, 1.883, -14.459], [1.297, 9.583, -14.452], [3.829, 8.61, -14.431], [6.417, 4.761, -14.425], [3.874, 5.733, -14.435], [3.198, 11.014, -13.68], [7.047, 11.025, -13.67], [0.652, 3.317, -13.669], [5.765, 7.159, -13.656], [4.507, 3.348, -13.646], [1.932, 7.171, -13.648], [5.057, 0.87, -12.877], [2.646, 1.928, -12.87], [5.177, 9.612, -12.836], [-0.077, 8.55, -12.831], [0.058, 5.764, -12.838], [2.521, 4.714, -12.814], [-0.007, 1.392, -12.195], [1.262, 11.002, -12.154], [2.539, 9.1, -12.152], [6.444, 3.329, -12.128], [5.175, 5.262, -12.102], [3.85, 7.183, -12.097], [3.807, -0.073, -11.388], [3.88, 2.823, -11.276], [6.449, 7.691, -11.347], [6.431, 10.54, -11.28], [1.302, 3.771, -11.346], [1.344, 6.692, -11.264], [1.861, 1.338, -10.816], [5.863, 1.348, -10.772], [4.393, 9.137, -10.698], [0.613, 9.159, -10.678], [3.32, 5.261, -10.667], [7.171, 5.209, -10.698], [5.522, 5.723, -9.014], [1.774, 5.808, -8.867], [5.95, 9.721, -8.897], [2.201, 9.581, -8.941], [5.109, 1.933, -8.634], [2.574, 1.976, -8.677], [5.846, 7.697, -7.621], [2.045, 7.711, -7.491], [5.692, 3.895, -7.51], [1.84, 3.883, -7.497], [1.981, -0.032, -7.542], [5.733, 0.003, -7.419], [3.827, -0.03, -6.073], [3.789, 3.887, -6.113], [3.955, 7.709, -6.126], [0.02, 0.009, -6.148], [-0.073, 3.854, -6.13], [0.047, 7.707, -6.161], [3.854, 1.927, -4.769], [3.854, 5.781, -4.769], [3.854, 9.634, -4.769], [0.0, 1.927, -4.769], [0.0, 5.781, -4.769], [0.0, 9.634, -4.769], [5.781, 9.634, -3.406], [5.781, 1.927, -3.406], [5.781, 5.781, -3.406], [1.927, 9.634, -3.406], [1.927, 1.927, -3.406], [1.927, 5.781, -3.406], [5.781, 0.0, -2.044], [5.781, 3.854, -2.044], [5.781, 7.708, -2.044], [1.927, 0.0, -2.044], [1.927, 3.854, -2.044], [1.927, 7.708, -2.044], [0.0, 7.708, -0.681], [0.0, 0.0, -0.681], [0.0, 3.854, -0.681], [3.854, 7.708, -0.681], [3.854, 0.0, -0.681], [3.854, 3.854, -0.681], [0.0, 9.634, 0.681], [0.0, 1.927, 0.681], [0.0, 5.781, 0.681], [3.854, 9.634, 0.681], [3.854, 1.927, 0.681], [3.854, 5.781, 0.681], [1.927, 5.781, 2.044], [1.927, 9.634, 2.044], [1.927, 1.927, 2.044], [5.781, 5.781, 2.044], [5.781, 9.634, 2.044], [5.781, 1.927, 2.044], [1.927, 7.708, 3.406], [1.927, 0.0, 3.406], [1.927, 3.854, 3.406], [5.781, 7.708, 3.406], [5.781, 0.0, 3.406], [5.781, 3.854, 3.406], [3.854, 3.854, 4.769], [3.854, 7.708, 4.769], [3.854, 0.0, 4.769], [7.708, 3.854, 4.769], [7.708, 7.708, 4.769], [7.708, 0.0, 4.769], [3.818, 5.799, 6.136], [3.828, 9.625, 6.157], [3.85, 1.914, 6.121], [7.71, 5.792, 6.123], [7.729, 9.642, 6.158], [7.742, 1.907, 6.133], [5.792, 1.883, 7.433], [5.769, 5.823, 7.437], [5.778, 9.633, 7.473], [1.953, 1.921, 7.518], [1.899, 5.788, 7.522], [1.926, 9.635, 7.581], [5.785, 3.85, 8.679], [1.931, 3.851, 8.886], [5.844, 11.541, 8.864], [5.71, 7.728, 8.866], [2.081, 0.02, 8.974], [1.762, 7.691, 8.977], [3.95, 3.904, 10.156], [7.621, 3.794, 10.155], [3.749, 7.643, 10.206], [0.094, 0.059, 10.206], [4.066, 0.087, 10.46], [7.484, 7.619, 10.47], [7.641, 9.692, 11.887], [3.915, 9.598, 11.89], [5.128, 2.018, 11.944], [6.428, 5.713, 11.947], [2.626, 5.739, 12.002], [1.226, 1.994, 12.006], [1.953, 8.212, 12.546], [1.904, 11.088, 12.541], [7.177, 3.501, 12.527], [7.003, 0.514, 12.533], [4.379, 4.231, 12.526], [4.556, 7.228, 12.533], [4.474, 0.032, 13.268], [7.086, 7.7, 13.267], [5.781, 9.648, 13.346], [3.179, 1.954, 13.386], [0.676, 5.781, 13.383], [1.928, 3.866, 13.404], [0.703, 10.19, 14.02], [3.148, 9.108, 14.025], [3.288, 6.307, 14.111], [0.561, 1.431, 14.113], [5.767, 5.297, 14.139], [5.791, 2.439, 14.137], [2.577, 0.015, 14.878], [1.275, 7.721, 14.878], [5.162, 7.738, 14.873], [6.398, 11.559, 14.874], [7.692, 3.866, 14.909], [3.867, 3.87, 14.91], [4.51, 10.138, 15.664], [7.079, 6.27, 15.657], [4.478, 1.461, 15.661], [7.049, 9.155, 15.664], [1.936, 2.419, 15.671], [1.914, 5.311, 15.671], [4.502, 5.798, 16.451], [7.058, 1.935, 16.453], [1.926, 9.648, 16.424], [5.779, 3.868, 16.487], [0.635, 0.013, 16.453], [3.215, 7.726, 16.452], [5.8, 8.216, 17.213], [0.649, 4.353, 17.241], [3.208, 0.49, 17.239], [0.643, 7.246, 17.238], [3.2, 3.378, 17.242], [5.759, 11.081, 17.216], [2.572, 5.797, 18.015], [5.134, 1.933, 18.021], [7.71, 9.656, 18.008], [6.426, 5.803, 18.019], [1.28, 1.939, 18.019], [3.851, 9.645, 18.009], [4.502, 4.347, 18.805], [7.071, 0.494, 18.804], [1.93, 8.202, 18.788], [4.487, 7.238, 18.8], [7.055, 3.384, 18.806], [1.923, 11.094, 18.793], [1.926, 3.866, 19.576], [4.496, 0.011, 19.574], [7.068, 7.724, 19.568], [3.208, 1.94, 19.598], [5.781, 9.652, 19.59], [0.642, 5.796, 19.594], [3.224, 6.28, 20.358], [5.786, 2.421, 20.371], [0.65, 10.131, 20.365], [5.77, 5.312, 20.366], [0.632, 1.454, 20.37], [3.209, 9.175, 20.368], [7.701, 3.863, 21.15], [2.568, 0.015, 21.152], [5.138, 7.724, 21.142], [3.853, 3.867, 21.154], [6.425, 0.016, 21.155], [1.291, 7.728, 21.141], [1.936, 2.425, 21.945], [4.507, 10.134, 21.936], [7.075, 6.283, 21.932], [1.907, 5.301, 21.934], [4.481, 1.449, 21.945], [7.057, 9.163, 21.931], [7.065, 1.94, 22.714], [1.936, 9.652, 22.704], [4.493, 5.794, 22.698], [0.648, 0.017, 22.735], [3.215, 7.729, 22.721], [5.776, 3.864, 22.732]]}, "structure_relaxed_in_r2scan": {"lattice_angstrom": [[7.707, 0.0, 0.0], [0.0, 11.561, 0.0], [-0.588, -4.126, 38.129]], "species": ["Cr", "Cr", "Cr", "Cr", "Cr", "Cr", "Si", "Si", "Si", "Si", "Si", "Si", "Cr", "Cr", "Cr", "Cr", "Cr", "Cr", "Cr", "Cr", "Cr", "Cr", "Cr", "Cr", "Cr", "Cr", "Cr", "Cr", "Cr", "Cr", "P", "P", "P", "P", "P", "P", "Ga", "Ga", "Ga", "Ga", "Ga", "Ga", "P", "P", "P", "P", "P", "P", "Ga", "Ga", "Ga", "Ga", "Ga", "Ga", "P", "P", "P", "P", "P", "P", "Ga", "Ga", "Ga", "Ga", "Ga", "Ga", "P", "P", "P", "P", "P", "P", "Ga", "Ga", "Ga", "Ga", "Ga", "Ga", "P", "P", "P", "P", "P", "P", "Ga", "Ga", "Ga", "Ga", "Ga", "Ga", "P", "P", "P", "P", "P", "P", "Ga", "Ga", "Ga", "Ga", "Ga", "Ga", "P", "P", "P", "P", "P", "P", "Ga", "Ga", "Ga", "Ga", "Ga", "Ga", "P", "P", "P", "P", "P", "P", "Ga", "Ga", "Ga", "Ga", "Ga", "Ga", "P", "P", "P", "P", "P", "P", "Cr", "Cr", "Cr", "Cr", "Cr", "Cr", "Cr", "Cr", "Cr", "Cr", "Cr", "Cr", "Cr", "Cr", "Cr", "Cr", "Cr", "Cr", "Si", "Si", "Si", "Si", "Si", "Si", "Cr", "Cr", "Cr", "Cr", "Cr", "Cr", "Cr", "Cr", "Cr", "Cr", "Cr", "Cr", "Cr", "Cr", "Cr", "Cr", "Cr", "Cr", "Si", "Si", "Si", "Si", "Si", "Si", "Cr", "Cr", "Cr", "Cr", "Cr", "Cr", "Cr", "Cr", "Cr", "Cr", "Cr", "Cr", "Cr", "Cr", "Cr", "Cr", "Cr", "Cr", "Si", "Si", "Si", "Si", "Si", "Si", "Cr", "Cr", "Cr", "Cr", "Cr", "Cr", "Cr", "Cr", "Cr", "Cr", "Cr", "Cr"], "cartesian_positions_angstrom": [[1.234, -0.203, -14.48], [6.347, 0.745, -14.479], [1.224, 8.471, -14.48], [3.788, 7.499, -14.487], [6.38, 3.644, -14.49], [3.813, 4.613, -14.49], [3.17, 9.915, -13.693], [6.992, 9.914, -13.692], [0.598, 2.187, -13.704], [5.747, 6.059, -13.724], [4.44, 2.212, -13.674], [1.848, 6.043, -13.72], [5.031, -0.203, -12.933], [2.582, 0.771, -12.939], [5.116, 8.498, -12.954], [-0.094, 7.484, -12.979], [-0.015, 4.633, -12.958], [2.464, 3.608, -12.93], [-0.049, 0.268, -12.188], [1.231, 9.876, -12.131], [2.499, 7.951, -12.186], [6.394, 2.234, -12.149], [5.105, 4.139, -12.182], [3.796, 6.062, -12.201], [3.558, -1.361, -11.186], [3.896, 1.816, -11.158], [6.184, 6.381, -11.295], [6.451, 9.519, -11.251], [1.16, 2.596, -11.319], [1.369, 5.693, -11.27], [1.888, 0.322, -10.871], [5.717, 0.231, -10.845], [4.484, 7.99, -10.856], [0.457, 7.9, -10.828], [3.147, 4.137, -10.833], [7.128, 4.18, -10.817], [5.86, 5.824, -8.914], [1.786, 5.767, -8.872], [5.818, 9.615, -8.873], [2.537, 9.743, -8.909], [5.038, 1.824, -8.835], [2.308, 1.973, -8.912], [5.813, 7.703, -7.443], [2.013, 7.76, -7.573], [5.723, 3.814, -7.609], [1.926, 3.851, -7.485], [1.915, 0.031, -7.512], [5.714, -0.014, -7.473], [3.806, -0.009, -6.1], [3.855, 3.87, -6.133], [3.873, 7.699, -6.115], [-0.018, 0.01, -6.152], [-0.044, 3.829, -6.171], [0.072, 7.725, -6.145], [3.854, 1.927, -4.769], [3.854, 5.781, -4.769], [3.854, 9.634, -4.769], [0.0, 1.927, -4.769], [0.0, 5.781, -4.769], [0.0, 9.634, -4.769], [5.781, 9.634, -3.406], [5.781, 1.927, -3.406], [5.781, 5.781, -3.406], [1.927, 9.634, -3.406], [1.927, 1.927, -3.406], [1.927, 5.781, -3.406], [5.781, 0.0, -2.044], [5.781, 3.854, -2.044], [5.781, 7.708, -2.044], [1.927, 0.0, -2.044], [1.927, 3.854, -2.044], [1.927, 7.708, -2.044], [0.0, 7.708, -0.681], [0.0, 0.0, -0.681], [0.0, 3.854, -0.681], [3.854, 7.708, -0.681], [3.854, 0.0, -0.681], [3.854, 3.854, -0.681], [0.0, 9.634, 0.681], [0.0, 1.927, 0.681], [0.0, 5.781, 0.681], [3.854, 9.634, 0.681], [3.854, 1.927, 0.681], [3.854, 5.781, 0.681], [1.927, 5.781, 2.044], [1.927, 9.634, 2.044], [1.927, 1.927, 2.044], [5.781, 5.781, 2.044], [5.781, 9.634, 2.044], [5.781, 1.927, 2.044], [1.927, 7.708, 3.406], [1.927, 0.0, 3.406], [1.927, 3.854, 3.406], [5.781, 7.708, 3.406], [5.781, 0.0, 3.406], [5.781, 3.854, 3.406], [3.854, 3.854, 4.769], [3.854, 7.708, 4.769], [3.854, 0.0, 4.769], [7.708, 3.854, 4.769], [7.708, 7.708, 4.769], [7.708, 0.0, 4.769], [3.904, 5.791, 6.15], [3.87, 9.63, 6.122], [3.791, 1.924, 6.134], [7.77, 5.784, 6.133], [7.691, 9.639, 6.122], [7.658, 1.917, 6.149], [5.702, 1.884, 7.496], [5.86, 5.824, 7.496], [5.78, 9.635, 7.521], [1.869, 1.93, 7.521], [1.985, 5.778, 7.521], [1.927, 9.635, 7.445], [5.78, 3.854, 8.78], [1.926, 3.854, 8.936], [5.564, 11.531, 8.936], [5.998, 7.739, 8.936], [1.76, -0.036, 8.847], [2.096, 7.745, 8.847], [3.926, 3.932, 10.258], [7.634, 3.777, 10.257], [4.031, 7.712, 10.236], [-0.176, -0.002, 10.236], [3.596, -0.083, 10.366], [7.967, 7.795, 10.366], [7.627, 9.7, 12.016], [3.934, 9.572, 12.016], [5.262, 2.015, 12.137], [6.3, 5.696, 12.138], [2.587, 5.762, 12.151], [1.268, 1.949, 12.152], [1.502, 7.883, 12.607], [2.355, 11.39, 12.606], [7.24, 3.506, 12.642], [7.05, 0.464, 12.618], [4.323, 4.206, 12.642], [4.512, 7.247, 12.618], [4.508, 0.044, 13.471], [7.055, 7.669, 13.472], [5.781, 9.636, 13.469], [3.233, 1.963, 13.552], [0.622, 5.75, 13.552], [1.928, 3.856, 13.544], [0.703, 10.133, 14.138], [3.152, 9.141, 14.139], [3.243, 6.281, 14.272], [0.613, 1.431, 14.272], [5.737, 5.275, 14.299], [5.826, 2.437, 14.298], [2.55, -0.023, 15.029], [1.304, 7.734, 15.029], [5.12, 7.729, 15.004], [6.443, 11.544, 15.004], [7.686, 3.844, 15.066], [3.878, 3.867, 15.066], [4.479, 10.102, 15.766], [7.058, 6.279, 15.811], [4.505, 1.433, 15.81], [7.086, 9.172, 15.765], [1.946, 2.416, 15.826], [1.91, 5.295, 15.826], [4.496, 5.79, 16.607], [7.066, 1.923, 16.608], [1.928, 9.636, 16.583], [5.782, 3.857, 16.644], [0.638, -0.004, 16.601], [3.216, 7.714, 16.601], [5.782, 8.197, 17.361], [0.648, 4.346, 17.394], [3.215, 0.473, 17.377], [0.641, 7.238, 17.377], [3.209, 3.37, 17.395], [5.78, 11.075, 17.36], [2.569, 5.792, 18.17], [5.136, 1.919, 18.165], [7.7, 9.632, 18.148], [6.427, 5.793, 18.166], [1.287, 1.923, 18.168], [3.862, 9.64, 18.148], [4.498, 4.34, 18.947], [7.068, 0.477, 18.929], [1.931, 8.201, 18.928], [4.496, 7.236, 18.931], [7.062, 3.37, 18.95], [1.926, 11.075, 18.924], [1.928, 3.857, 19.719], [4.496, 0.002, 19.712], [7.068, 7.712, 19.712], [3.212, 1.929, 19.736], [5.78, 9.636, 19.726], [0.643, 5.786, 19.734], [3.214, 6.27, 20.52], [5.783, 2.415, 20.51], [0.641, 10.112, 20.513], [5.781, 5.306, 20.516], [0.64, 1.442, 20.512], [3.214, 9.156, 20.512], [7.716, 3.864, 21.291], [2.571, -0.003, 21.283], [5.148, 7.714, 21.285], [3.848, 3.856, 21.291], [6.416, -0.002, 21.278], [1.282, 7.711, 21.287], [1.93, 2.41, 22.071], [4.499, 10.108, 22.079], [7.064, 6.267, 22.08], [1.925, 5.314, 22.074], [4.488, 1.437, 22.074], [7.068, 9.16, 22.069], [7.066, 1.928, 22.817], [1.931, 9.636, 22.842], [4.494, 5.783, 22.832], [0.642, -0.006, 22.849], [3.217, 7.713, 22.851], [5.78, 3.858, 22.843]]}}], "notes_on_the_results": {"notes": ["in cell 1 the two interfaces together are rich in the semiconductor's anions, as the search could choose among a face's endings and add atoms; a real contact with fewer to draw on could have another barrier", "the relaxation of cell 1 stopped before it had settled, so those values aren't a fully relaxed interface's", "the search could add or remove atoms at the chemical potentials given, as if from a reservoir, and the interface energy includes what that gained; had the two crystals been their only source, with pure elements left over, the same cells would give 1.97 J/m², or less if those elements reacted in turn"]}, "run_times": ["structure search with the learned potential PET-MAD, 3 runs (172 to 216 atoms): 805 to 1,016 s each on 16 vCPUs (AMD EPYC, Intel Xeon).", "r²SCAN relaxation in our DFT code (216 atoms): 1,339 s on 16 vCPUs (Intel Xeon).", "r²SCAN single point in our DFT code (216 atoms): 373 s on 60 vCPUs (AMD EPYC)."]}